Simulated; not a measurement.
{"formula": "V3OF11", "space_group": "P-1", "property": "magnetic ground state among collinear orders", "method": {"name": "r²SCAN+U+rVV10 (U = 1 eV on V)", "program": "dft", "known_error": "On oxides and halides with a U in our tests, it told rightly whether a magnet has a net moment or is an antiferromagnet in 158 of 184, missed measured ordered moments by 0.3 μB on average, and gave an order to 10 of 11 that really have none. Its competing phases and elements may have used any of our builds. Put on one zero, their energies agreed within 0.13 meV per atom in nine of ten, but about one magnetic run in fifty ended in another state."}, "notes": ["The moments are spins alone, and a site's is that within a sphere whose radius is about 0.4 of its atom's shortest bond.", "A label such as V1 counts that element's sites, in the structure's order.", "In our tests on five chlorides and bromides, the gap in r²SCAN with a U was up to 1.5 eV too narrow. We have tested no fluoride, whose gap may be several eV too narrow.", "A U can give moments to a compound with one d electron that really has none, as it does the metal SrVO₃, and VO₂, whose ions really pair."], "caution": "Some of these results are doubtful; see the notes after them.", "values": {"magnetic_order": "ferrimagnetic", "kind_of_order_is_decided_in_this_method": false, "net_moment_μB_per_formula_unit": 0.0, "site_moments_μB": {"V1": 0.75, "V2": -0.75, "V3": [0.74, -0.74], "V4": [0.04, -0.04], "F1": [0.04, -0.04], "F2": [0.04, -0.04], "F3": -0.04, "F9": 0.05}, "list_of_orders": [{"order": "spins opposed in all of the V1–V2 pairs at 3.63 Å, all at 3.65 Å, all of the V3–V3 pairs at 5.01 Å and all of the V2–V3 pairs at 5.18 Å", "energy_meV_per_magnetic_atom": -3.0}, {"order": "spins opposed in all of the V1–V2 pairs at 3.63 Å, all at 3.65 Å, all of the V3–V3 pairs at 5.01 Å and none of the V2–V3 pairs at 5.18 Å", "energy_meV_per_magnetic_atom": -3.0}, {"order": "the ground state's order (spins opposed in all of the V1–V2 pairs at 3.63 Å, all at 3.65 Å, all of the V3–V3 pairs at 5.01 Å and half of the V2–V3 pairs at 5.18 Å)", "energy_meV_per_magnetic_atom": -3.0}, {"order": "parallel spins", "energy_meV_per_magnetic_atom": 0}]}, "structure": {"cell": {"a": 4.956, "b": 5.35, "c": 13.87, "alpha": 81.57, "beta": 89.96, "gamma": 89.58}, "sites": [["V", "1a", 0, 0, 0], ["V", "1e", 0.5, 0.5, 0], ["V", "2i", 0.0221, 0.3603, 0.3356], ["V", "2i", 0.464, 0.1096, 0.6711], ["O", "2i", 0.2982, 0.8535, 0.7002], ["F", "2i", 0.1176, 0.3538, 0.2159], ["F", "2i", 0.1221, 0.6903, 0.5499], ["F", "2i", 0.122, 0.0193, 0.8824], ["F", "2i", 0.1809, 0.3332, 0.7008], ["F", "2i", 0.1897, 0.685, 0.0351], ["F", "2i", 0.2167, 0.0369, 0.3693], ["F", "2i", 0.3098, 0.1857, 0.0339], ["F", "2i", 0.3165, 0.5307, 0.3683], ["F", "2i", 0.3787, 0.5223, 0.8823], ["F", "2i", 0.3767, 0.1963, 0.5499], ["F", "2i", 0.3798, 0.8512, 0.22]], "relaxed_in": "r²SCAN+U+rVV10 (U = 1 eV on V)", "starting_structure": "a calculated one from the Materials Project"}, "ground_state": {"method": "r²SCAN+U+rVV10", "program": "dft", "energy_above_hull_meV_per_atom": 13}, "notes_on_the_results": {"notes": ["By their coarse meshes of k-points, the list's energies can be several meV off.", "Another structure of this formula, one from the Materials Project in space group Pc, lies 7 meV per atom below the crystal.", "The magnetic order is undecided, since the lowest states are too close to rank with confidence. One of them has a net moment of 1.0 μB per formula unit, and the values are for another. Its opposed V moments are equal, as in an antiferromagnet, and it counts as ferrimagnetic only because no symmetry relates their sites. Spins are opposed in all of the V1–V2 pairs at 3.63 Å and in all at 3.66 Å. The pairs that F bridges at over 140° are V–F–V at 3.63 Å (142°) and 3.66 Å (143°), all opposed.", "This is the lowest state found from 21 collinear starts. The list's distances and energies, per magnetic atom, are from rougher runs with fewer k-points, on the structure relaxed from parallel spins. With the two compared states relaxed and with the full k-points, this state lies 3.2 meV per magnetic atom below parallel spins. The list leaves out further states, from −3.0 up. The atoms that count as magnetic here are 2/3 of the V.", "The electrons with a U may settle in several states, and this is the lowest that a search found in this cell."]}}